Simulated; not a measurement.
{"formula": "Na3Co(CO3)(PO4)", "space_group": "P2_1", "property": "infrared spectrum", "method": {"name": "r²SCAN+U (U = 2.3 eV on Co), from the harmonic vibrations at Γ and the Born charges, with those charges from Berry phases, and with the electronic permittivity in HSE06", "program": "dft", "known_error": "In our tests of r²SCAN on 200 measured infrared and Raman lines of 41 crystals, half of the frequencies were within 1.6% and nine in ten within 7%, soft ones worst, but no intensity was compared with a measurement; none of those tests was on a magnet."}, "notes": ["In our tests HSE06's electronic permittivity was 5% below the measured one in MnO, and 7 to 25% below PBEsol+U's in four oxides.", "By symmetry, the optical modes are 38A + 37B, seen in both Raman and infrared spectra.", "Only a few kinds of bond are examined in naming a mode's motion, so it may also stretch others.", "The magnetic order has less symmetry than the atoms, and the modes are averaged over its domains, so any splitting that it causes is left out.", "The lines are at their harmonic, transverse frequencies. Stability away from Γ wasn't calculated. Intensities are areas, averaged over directions and for a mole of the formula as it's written. A relative one has the largest as 100. Brackets give the direction of the field that is absorbed. Only the main shares of the kinetic energy are given.", "The remaining notes are on the crystal's structure and ground state.", "In our tests on oxides, the gap in r²SCAN with a U missed measured ones by 0.5 eV on average, and was about as often too wide as too narrow.", "r²SCAN+U can choose the wrong magnetic order, or give one to a crystal that really has none.", "With a U, an order of the d orbitals can distort a crystal far more than it really does."], "caution": "Some of these results are doubtful; see the notes after them.", "values": {"infrared_active_lines": 75, "strongest_line_cm-1": 1538, "its_intensity_km_per_mol": 1171, "total_intensity_km_per_mol": 6986, "highest_polar_longitudinal_frequency_cm-1": 1594, "lines": [{"frequency_cm-1": 66, "symmetry": "B (⊥ b)", "relative_intensity": 0, "raman_active": true, "kinetic_energy": "Na 64%, O 27%"}, {"frequency_cm-1": 94, "symmetry": "A (∥ b)", "relative_intensity": 0, "raman_active": true, "kinetic_energy": "O 62%, Co 16%"}, {"frequency_cm-1": 102, "symmetry": "A (∥ b)", "relative_intensity": 3, "raman_active": true, "kinetic_energy": "Na 80%"}, {"frequency_cm-1": 102, "symmetry": "B (⊥ b)", "relative_intensity": 0, "raman_active": true, "kinetic_energy": "O 70%, Co 20%"}, {"frequency_cm-1": 106, "symmetry": "B (⊥ b)", "relative_intensity": 0, "raman_active": true, "kinetic_energy": "O 51%, Na 35%"}, {"frequency_cm-1": 108, "symmetry": "A (∥ b)", "relative_intensity": 0, "raman_active": true, "kinetic_energy": "O 58%, Na 29%"}, {"frequency_cm-1": 117, "symmetry": "B (⊥ b)", "relative_intensity": 0, "raman_active": true, "kinetic_energy": "O 46%, Na 26%"}, {"frequency_cm-1": 122, "symmetry": "A (∥ b)", "relative_intensity": 0, "raman_active": true, "kinetic_energy": "O 48%, Co 36%"}, {"frequency_cm-1": 127, "symmetry": "B (⊥ b)", "relative_intensity": 0, "raman_active": true, "kinetic_energy": "O 83%", "motion": "turns CO₃ groups"}, {"frequency_cm-1": 132, "symmetry": "A (∥ b)", "relative_intensity": 0, "raman_active": true, "kinetic_energy": "Na 54%, Co 20%, O 19%"}, {"frequency_cm-1": 134, "symmetry": "A (∥ b)", "relative_intensity": 0, "raman_active": true, "kinetic_energy": "Na 54%, O 37%"}, {"frequency_cm-1": 144, "symmetry": "B (⊥ b)", "relative_intensity": 0, "raman_active": true, "kinetic_energy": "Na 66%, O 17%, Co 17%"}, {"frequency_cm-1": 150, "symmetry": "A (∥ b)", "relative_intensity": 0, "raman_active": true, "kinetic_energy": "Na 72%, O 17%"}, {"frequency_cm-1": 156, "symmetry": "B (⊥ b)", "relative_intensity": 0, "raman_active": true, "kinetic_energy": "Na 75%, O 21%"}, {"frequency_cm-1": 158, "symmetry": "A (∥ b)", "relative_intensity": 0, "raman_active": true, "kinetic_energy": "Na 51%, O 35%"}, {"frequency_cm-1": 164, "symmetry": "B (⊥ b)", "relative_intensity": 1, "raman_active": true, "kinetic_energy": "O 54%, Na 39%"}, {"frequency_cm-1": 167, "symmetry": "A (∥ b)", "relative_intensity": 3, "raman_active": true, "kinetic_energy": "Na 49%, O 34%"}, {"frequency_cm-1": 169, "symmetry": "A (∥ b)", "relative_intensity": 0, "raman_active": true, "kinetic_energy": "O 72%, Na 22%"}, {"frequency_cm-1": 172, "symmetry": "B (⊥ b)", "relative_intensity": 25, "raman_active": true, "kinetic_energy": "Na 67%, O 28%"}, {"frequency_cm-1": 173, "symmetry": "A (∥ b)", "relative_intensity": 0, "raman_active": true, "kinetic_energy": "O 38%, Na 29%, Co 22%"}, {"frequency_cm-1": 190, "symmetry": "A (∥ b)", "relative_intensity": 0, "raman_active": true, "kinetic_energy": "Na 48%, O 42%"}, {"frequency_cm-1": 191, "symmetry": "B (⊥ b)", "relative_intensity": 2, "raman_active": true, "kinetic_energy": "Na 44%, Co 30%, O 25%"}, {"frequency_cm-1": 197, "symmetry": "B (⊥ b)", "relative_intensity": 2, "raman_active": true, "kinetic_energy": "O 59%, Na 30%"}, {"frequency_cm-1": 199, "symmetry": "B (⊥ b)", "relative_intensity": 3, "raman_active": true, "kinetic_energy": "Na 68%, O 25%"}, {"frequency_cm-1": 205, "symmetry": "A (∥ b)", "relative_intensity": 0, "raman_active": true, "kinetic_energy": "O 50%, Na 39%"}, {"frequency_cm-1": 210, "symmetry": "A (∥ b)", "relative_intensity": 0, "raman_active": true, "kinetic_energy": "Na 50%, O 39%"}, {"frequency_cm-1": 214, "symmetry": "B (⊥ b)", "relative_intensity": 5, "raman_active": true, "kinetic_energy": "O 45%, Na 42%"}, {"frequency_cm-1": 220, "symmetry": "B (⊥ b)", "relative_intensity": 0, "raman_active": true, "kinetic_energy": "O 74%, Na 20%"}, {"frequency_cm-1": 220, "symmetry": "A (∥ b)", "relative_intensity": 1, "raman_active": true, "kinetic_energy": "O 82%", "motion": "turns PO₄ groups"}, {"frequency_cm-1": 230, "symmetry": "A (∥ b)", "relative_intensity": 0, "raman_active": true, "kinetic_energy": "Co 36%, O 35%, Na 19%"}, {"frequency_cm-1": 231, "symmetry": "B (⊥ b)", "relative_intensity": 0, "raman_active": true, "kinetic_energy": "Na 66%, O 20%"}, {"frequency_cm-1": 232, "symmetry": "B (⊥ b)", "relative_intensity": 0, "raman_active": true, "kinetic_energy": "O 61%"}, {"frequency_cm-1": 234, "symmetry": "A (∥ b)", "relative_intensity": 9, "raman_active": true, "kinetic_energy": "O 73%"}, {"frequency_cm-1": 247, "symmetry": "B (⊥ b)", "relative_intensity": 6, "raman_active": true, "kinetic_energy": "Co 44%, O 38%"}, {"frequency_cm-1": 262, "symmetry": "A (∥ b)", "relative_intensity": 0, "raman_active": true, "kinetic_energy": "Na 81%"}, {"frequency_cm-1": 267, "symmetry": "B (⊥ b)", "relative_intensity": 6, "raman_active": true, "kinetic_energy": "Na 46%, O 36%"}, {"frequency_cm-1": 270, "symmetry": "A (∥ b)", "relative_intensity": 1, "raman_active": true, "kinetic_energy": "Na 52%, O 35%"}, {"frequency_cm-1": 276, "symmetry": "B (⊥ b)", "relative_intensity": 0, "raman_active": true, "kinetic_energy": "Na 60%, O 38%"}, {"frequency_cm-1": 278, "symmetry": "A (∥ b)", "relative_intensity": 14, "raman_active": true, "kinetic_energy": "O 48%, Na 31%"}, {"frequency_cm-1": 287, "symmetry": "A (∥ b)", "relative_intensity": 0, "raman_active": true, "kinetic_energy": "Na 46%, O 36%"}, {"frequency_cm-1": 289, "symmetry": "B (⊥ b)", "relative_intensity": 14, "raman_active": true, "kinetic_energy": "O 45%, Na 27%, Co 20%", "motion": "stretches Co–O"}, {"frequency_cm-1": 295, "symmetry": "A (∥ b)", "relative_intensity": 4, "raman_active": true, "kinetic_energy": "O 67%, Co 17%", "motion": "stretches Co–O"}, {"frequency_cm-1": 298, "symmetry": "B (⊥ b)", "relative_intensity": 11, "raman_active": true, "kinetic_energy": "O 42%, Na 40%"}, {"frequency_cm-1": 313, "symmetry": "B (⊥ b)", "relative_intensity": 7, "raman_active": true, "kinetic_energy": "O 61%, Co 27%", "motion": "stretches Co–O"}, {"frequency_cm-1": 317, "symmetry": "A (∥ b)", "relative_intensity": 1, "raman_active": true, "kinetic_energy": "O 68%, Co 22%", "motion": "stretches Co–O"}, {"frequency_cm-1": 396, "symmetry": "A (∥ b)", "relative_intensity": 0, "raman_active": true, "kinetic_energy": "O 98%", "motion": "bends PO₄ groups"}, {"frequency_cm-1": 410, "symmetry": "B (⊥ b)", "relative_intensity": 0, "raman_active": true, "kinetic_energy": "O 98%", "motion": "bends PO₄ groups"}, {"frequency_cm-1": 474, "symmetry": "A (∥ b)", "relative_intensity": 0, "raman_active": true, "kinetic_energy": "O 96%", "motion": "bends PO₄ groups"}, {"frequency_cm-1": 478, "symmetry": "B (⊥ b)", "relative_intensity": 3, "raman_active": true, "kinetic_energy": "O 97%", "motion": "bends PO₄ groups"}, {"frequency_cm-1": 533, "symmetry": "A (∥ b)", "relative_intensity": 9, "raman_active": true, "kinetic_energy": "O 71%, P 28%", "motion": "bends PO₄ groups"}, {"frequency_cm-1": 564, "symmetry": "B (⊥ b)", "relative_intensity": 1, "raman_active": true, "kinetic_energy": "O 77%, P 22%", "motion": "bends PO₄ groups"}, {"frequency_cm-1": 569, "symmetry": "B (⊥ b)", "relative_intensity": 6, "raman_active": true, "kinetic_energy": "O 73%, P 25%", "motion": "bends PO₄ groups"}, {"frequency_cm-1": 574, "symmetry": "A (∥ b)", "relative_intensity": 0, "raman_active": true, "kinetic_energy": "O 72%, P 26%", "motion": "bends PO₄ groups"}, {"frequency_cm-1": 620, "symmetry": "B (⊥ b)", "relative_intensity": 13, "raman_active": true, "kinetic_energy": "O 76%, P 23%", "motion": "bends PO₄ groups"}, {"frequency_cm-1": 621, "symmetry": "A (∥ b)", "relative_intensity": 0, "raman_active": true, "kinetic_energy": "O 77%, P 22%", "motion": "bends PO₄ groups"}, {"frequency_cm-1": 687, "symmetry": "B (⊥ b)", "relative_intensity": 0, "raman_active": true, "kinetic_energy": "O 92%", "motion": "bends CO₃ groups"}, {"frequency_cm-1": 690, "symmetry": "A (∥ b)", "relative_intensity": 0, "raman_active": true, "kinetic_energy": "O 93%", "motion": "bends CO₃ groups"}, {"frequency_cm-1": 719, "symmetry": "B (⊥ b)", "relative_intensity": 3, "raman_active": true, "kinetic_energy": "O 92%", "motion": "bends CO₃ groups"}, {"frequency_cm-1": 724, "symmetry": "A (∥ b)", "relative_intensity": 0, "raman_active": true, "kinetic_energy": "O 92%", "motion": "bends CO₃ groups"}, {"frequency_cm-1": 855, "symmetry": "A (∥ b)", "relative_intensity": 5, "raman_active": true, "kinetic_energy": "C 79%, O 21%", "motion": "bends CO₃ groups"}, {"frequency_cm-1": 862, "symmetry": "B (⊥ b)", "relative_intensity": 0, "raman_active": true, "kinetic_energy": "C 78%, O 22%", "motion": "bends CO₃ groups"}, {"frequency_cm-1": 949, "symmetry": "B (⊥ b)", "relative_intensity": 5, "raman_active": true, "kinetic_energy": "O 96%", "motion": "stretches P–O symmetrically"}, {"frequency_cm-1": 951, "symmetry": "A (∥ b)", "relative_intensity": 0, "raman_active": true, "kinetic_energy": "O 92%", "motion": "stretches P–O"}, {"frequency_cm-1": 998, "symmetry": "A (∥ b)", "relative_intensity": 8, "raman_active": true, "kinetic_energy": "O 64%, P 36%", "motion": "stretches P–O antisymmetrically"}, {"frequency_cm-1": 1004, "symmetry": "B (⊥ b)", "relative_intensity": 73, "raman_active": true, "kinetic_energy": "O 61%, P 38%", "motion": "stretches P–O antisymmetrically"}, {"frequency_cm-1": 1015, "symmetry": "A (∥ b)", "relative_intensity": 78, "raman_active": true, "kinetic_energy": "O 59%, P 41%", "motion": "stretches P–O antisymmetrically"}, {"frequency_cm-1": 1019, "symmetry": "B (⊥ b)", "relative_intensity": 1, "raman_active": true, "kinetic_energy": "O 57%, P 42%", "motion": "stretches P–O antisymmetrically"}, {"frequency_cm-1": 1051, "symmetry": "A (∥ b)", "relative_intensity": 0, "raman_active": true, "kinetic_energy": "O 59%, P 41%", "motion": "stretches P–O antisymmetrically"}, {"frequency_cm-1": 1087, "symmetry": "B (⊥ b)", "relative_intensity": 1, "raman_active": true, "kinetic_energy": "O 99%", "motion": "stretches C–O symmetrically"}, {"frequency_cm-1": 1088, "symmetry": "A (∥ b)", "relative_intensity": 0, "raman_active": true, "kinetic_energy": "O 99%", "motion": "stretches C–O symmetrically"}, {"frequency_cm-1": 1105, "symmetry": "B (⊥ b)", "relative_intensity": 83, "raman_active": true, "kinetic_energy": "O 59%, P 40%", "motion": "stretches P–O antisymmetrically"}, {"frequency_cm-1": 1419, "symmetry": "B (⊥ b)", "relative_intensity": 79, "raman_active": true, "kinetic_energy": "C 73%, O 27%", "motion": "stretches C–O antisymmetrically"}, {"frequency_cm-1": 1431, "symmetry": "A (∥ b)", "relative_intensity": 0, "raman_active": true, "kinetic_energy": "C 73%, O 27%", "motion": "stretches C–O antisymmetrically"}, {"frequency_cm-1": 1477, "symmetry": "A (∥ b)", "relative_intensity": 0, "raman_active": true, "kinetic_energy": "C 73%, O 27%", "motion": "stretches C–O antisymmetrically"}, {"frequency_cm-1": 1538, "symmetry": "B (⊥ b)", "relative_intensity": 100, "raman_active": true, "kinetic_energy": "C 71%, O 28%", "motion": "stretches C–O antisymmetrically"}]}, "structure": {"cell": {"a": 5.103, "b": 6.612, "c": 8.879, "beta": 90.35}, "sites": [["Na", "2a", 0.2327, 0, 0.0814], ["Na", "2a", 0.2494, 0.2514, 0.7364], ["Na", "2a", 0.2487, 0.7469, 0.7364], ["Co", "2a", 0.2176, 0.5035, 0.3561], ["C", "2a", 0.2723, 0.4997, 0.0624], ["P", "2a", 0.2969, 0.9994, 0.4135], ["O", "2a", 0.0483, 0.5031, 0.1293], ["O", "2a", 0.1613, 0.9973, 0.5671], ["O", "2a", 0.2198, 0.1859, 0.3187], ["O", "2a", 0.2226, 0.8132, 0.3166], ["O", "2a", 0.2834, 0.4991, 0.9181], ["O", "2a", 0.4024, 0.4984, 0.5598], ["O", "2a", 0.4828, 0.4965, 0.1431]], "relaxed_in": "r²SCAN+U (U = 2.3 eV on Co)", "starting_structure": "a calculated one from the Materials Project"}, "ground_state": {"method": "r²SCAN+U", "program": "dft", "energy_above_hull_meV_per_atom": 0, "magnetic_order": "antiferromagnetic"}, "notes_on_the_results": {"notes": ["The second strongest line, at 1105 cm⁻¹, is 83% as strong as the strongest, so a small error could make them change places.", "The Born charges, as means over directions and each element's atoms, are 1.10 for Na, 2.25 for Co, 2.03 for C, 3.40 for P and −1.57 for O. A line's dipole needn't follow from the mean Born charges, since their principal values run from 0.25 to 3.26 for C and from −2.67 to −0.70 for O.", "The remaining notes are on the crystal's structure and ground state.", "The crystal's structure is within 0.1 Å of space group P2_1/m.", "The crystal's relaxation began in space group P2_1/m with 26 atoms in the primitive cell, and didn't keep that symmetry."]}, "run_times": {"this_property": ["r²SCAN+U finite-difference Γ-point phonons with their ground state (52 atoms, 16 k-points, spin-polarised): 3.5 h on 16 vCPUs (AMD EPYC).", "r²SCAN+U single point with Berry-phase polarisation, 157 runs (52 atoms, 3×3×3 k-mesh, spin-polarised): 49 to 87 s each on 16 vCPUs, summing to 3.0 h.", "HSE06 single point (52 atoms, 8 k-points, spin-polarised): 25 min on 16 vCPUs (AMD EPYC).", "HSE06 DFPT permittivity and Born charges with their ground state (52 atoms, 8 k-points, further k-points of its own for the field's response, spin-polarised): 12 min on 32 vCPUs (AMD EPYC).", "Together these used 116 vCPU-hours."]}}